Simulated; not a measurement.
{"formula": "ZnTa2O6", "space_group": "Pbcn", "property": "dielectric response", "method": {"name": "r²SCAN perturbation theory, at 0 K", "program": "dft", "known_error": "In our tests against measurements, in r²SCAN, electronic permittivities over 5, in transition metals' compounds, were typically 16% too high (12 crystals), and static ones over 40 were from 6 to 130% too high, the largest worst (8, mostly measured at room temperature)."}, "notes": ["The indices and the reflectance, at normal incidence, hold well below the gap and above the vibrations, and the polarisability is by Clausius and Mossotti's relation. A single permittivity is a mean over directions, and the single index and the reflectance follow from the mean electronic permittivity. The principal indices are listed lowest first, and the birefringence is their spread.", "Tensors have x along a and y in the plane of a and b, and a Born tensor is that of the atom at its site's listed position, with a row for each direction of the field. An element's sites are numbered in the structure's order.", "The listed frequencies are harmonic, at Γ and transverse, with each degenerate set given once. Stability away from Γ wasn't calculated.", "The values leave out spin–orbit coupling.", "The remaining notes are on the crystal's structure and ground state.", "In a wide-gap oxide of Ti, V, Nb, Ta, Mo or W, the gap in r²SCAN is typically 0 to 15% below the measured edge of absorption, by our tests."], "values": {"static_permittivity": 40.4, "electronic_permittivity": 5.05, "ionic_permittivity": 35.4, "refractive_index": 2.25, "principal_refractive_indices": [2.206, 2.265, 2.271], "birefringence": 0.065, "reflectance_below_the_gap": 0.148, "electronic_polarisability_Å3_per_formula_unit": 14.0, "static_permittivity_tensor": [[51.9, 0, 0], [0, 26.9, 0], [0, 0, 42.5]], "electronic_permittivity_tensor": [[5.16, 0, 0], [0, 4.87, 0], [0, 0, 5.13]], "born_charges_e": [{"site": "Zn", "mean": 2.66, "tensor": [[2.72, 0, -0.11], [0, 2.53, 0], [-0.06, 0, 2.72]]}, {"site": "Ta1", "mean": 6.51, "tensor": [[5.82, 0, -0.64], [0, 6.82, 0], [0.01, 0, 6.9]]}, {"site": "Ta2", "mean": 7.54, "tensor": [[8.38, 0, 0.03], [0, 6.65, 0], [-0.19, 0, 7.58]]}, {"site": "O1", "mean": -2.56, "tensor": [[-2.1, 0.53, -0.56], [0.53, -2.36, -0.71], [-0.62, -0.92, -3.22]]}, {"site": "O2", "mean": -2.83, "tensor": [[-3.06, 1.91, -0.47], [1.77, -3.42, 0.08], [-0.42, -0.14, -2.01]]}, {"site": "O3", "mean": -2.97, "tensor": [[-3.3, -0.99, -1.92], [-1.09, -2.23, -0.74], [-1.69, -0.66, -3.38]]}], "infrared_active_frequencies_cm-1": [46, 49, 76, 86, 144, 149, 150, 161, 174, 174, 186, 192, 214, 226, 253, 256, 260, 282, 282, 346, 352, 357, 373, 375, 399, 439, 450, 463, 472, 505, 529, 531, 572, 587, 602, 621, 633, 777, 890], "permittivity_that_each_adds": [1.08, 0.25, 2.18, 2.18, 2.79, 3.36, 0.88, 0.17, 5.99, 0.13, 0.02, 1.21, 0.7, 2.29, 1.57, 4.95, 0.0, 0.23, 0.15, 0.23, 0.17, 1.06, 0.15, 0.05, 0.24, 0.01, 0.66, 0.0, 0.29, 1.0, 0.32, 0.31, 0.29, 0.37, 0.05, 0.04, 0.0, 0.03, 0.0], "other_optical_frequencies_cm-1": [32, 49, 76, 91, 102, 102, 103, 125, 139, 141, 143, 153, 154, 156, 166, 177, 181, 187, 205, 211, 216, 220, 237, 257, 258, 267, 277, 297, 300, 305, 309, 353, 356, 367, 377, 392, 393, 400, 405, 411, 415, 417, 441, 469, 470, 472, 481, 517, 522, 535, 546, 590, 595, 598, 605, 623, 632, 678, 678, 712, 714, 730, 807, 820, 823, 890], "highest_polar_longitudinal_frequency_cm-1": 890}, "measured": ["Measured: static permittivity 38 (ceramic, at microwave frequency).", "Measured: static permittivity 37.6 (ceramic, microwave frequency)."], "structure": {"cell": {"a": 4.707, "b": 17.119, "c": 5.059}, "sites": [["Zn", "4c", 0, 0.1022, 0.25], ["Ta", "4c", 0, 0.444, 0.25], ["Ta", "4c", 0, 0.7802, 0.25], ["O", "8d", 0.2188, 0.4646, 0.5719], ["O", "8d", 0.2299, 0.1286, 0.5987], ["O", "8d", 0.239, 0.2106, 0.0738]], "relaxed_in": "r²SCAN", "starting_structure": "a measured one from the Crystallography Open Database"}, "ground_state": {"method": "r²SCAN", "program": "dft", "energy_above_hull_meV_per_atom": 0, "magnetic_order": "none"}, "notes_on_the_results": {"notes": ["Of the 35.4 that the ions add to the mean permittivity, 5.99 comes from the vibration at 174 cm⁻¹ (kinetic energy 60% O, 28% Zn and 11% Ta), 4.95 from that at 256 cm⁻¹ (81% O and 19% Ta) and 3.36 from that at 149 cm⁻¹ (51% Zn, 26% O and 24% Ta). The lowest vibration that adds 0.1 or more is at 46 cm⁻¹ (75% Ta, 14% Zn and 12% O), and adds 1.08. The polar vibrations' mean frequency, weighted by what each adds and taken over inverse squares, is 132 cm⁻¹.", "The lowest optical vibration's kinetic energy is 92% Ta, and the highest one's 99% O.", "The structure's symmetry forbids piezoelectricity."]}, "run_times": {"this_property": ["r²SCAN DFPT Γ-point phonons, permittivity and Born charges with their ground state (36 atoms, 24 k-points, 96-point k-mesh for the field's response in a reduced basis): 28 min on 16 vCPUs (AMD EPYC)."]}}